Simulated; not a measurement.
{"formula": "C7H20ClO2PSi2", "space_group": "P-1", "property": "refractive index and optical absorption", "method": {"name": "r²SCAN+rVV10 by independent particles, moved to HSE06's gap, without excitons, local fields, phonons or spin–orbit coupling", "program": "dft", "known_error": "In our tests on three crystals of molecules or rare-gas atoms the refractive index was 6 to 9% too high, partly because their relaxed cells are denser than the measured ones."}, "notes": ["The onsets rest on HSE06's gap, which is too narrow in such crystals, and leave out excitons, which lower a real edge and so take back much of that error, or reverse it. In our two tests, that gap lay 0.3 and 0.4 eV above the measured edge of absorption.", "The remaining notes are on the crystal's structure and ground state.", "In a crystal of molecules, the gap in r²SCAN+rVV10 was typically 35 to 45% narrower than by G₀W₀ in our tests."], "values": {"refractive_index_at_long_wavelengths": 1.61, "electronic_permittivity": 2.6, "refractive_index_at_589_nm": 1.63, "refractive_index_at_589_nm_by_polarisation": {"at 36° from a": 1.6, "at 24° from c": 1.63, "nearly perpendicular to the ac plane": 1.66}, "birefringence_at_long_wavelengths": 0.049, "birefringence_at_589_nm": 0.053, "abbe_number": 54, "onset_of_direct_absorption_at_1_per_μm_eV": 7.21, "onset_above_band_gap_eV": 0.08, "onset_of_direct_absorption_at_10_per_μm_eV": 7.44, "direct_absorption_at_589_nm_per_μm": 0, "efficiency_of_an_ideal_solar_cell_0.5_μm_thick_by_direct_absorption_percent": 0.0}, "structure": {"cell": {"a": 6.546, "b": 8.668, "c": 12.371, "alpha": 76.33, "beta": 75.98, "gamma": 73.67}, "sites": [["H", "2i", -0.0186, 0.0858, 0.3595], ["H", "2i", 0.019, 0.1326, 0.8209], ["H", "2i", 0.0301, 0.7244, 1.0007], ["H", "2i", 0.0685, 0.2237, 0.676], ["H", "2i", 0.1187, 0.0746, 0.0385], ["H", "2i", 0.1337, 0.6705, 0.2261], ["H", "2i", 0.1305, 0.5055, 0.7238], ["H", "2i", 0.1524, 0.8603, 0.8916], ["H", "2i", 0.204, 0.4935, 0.8543], ["H", "2i", 0.2934, 0.44, 0.0371], ["H", "2i", 0.2574, 0.7267, 0.4787], ["H", "2i", 0.2938, 0.6312, 0.7343], ["H", "2i", 0.3864, 0.3887, 0.1664], ["H", "2i", 0.3892, 0.058, 0.8348], ["H", "2i", 0.3765, 0.9547, 0.6003], ["H", "2i", 0.4399, 0.9388, 0.075], ["H", "2i", 0.4637, 0.2462, 0.0743], ["H", "2i", 0.445, 0.6117, 0.3811], ["H", "2i", 0.4132, 0.2459, 0.8559], ["H", "2i", 0.5142, 0.7702, 0.4199], ["Si", "2i", 0.084, 0.2588, 0.1769], ["Si", "2i", 0.2697, 0.8733, 0.2779], ["C", "2i", 0.0001, 0.8232, 0.9284], ["C", "2i", 0.0576, 0.791, 0.2488], ["C", "2i", 0.1404, 0.093, 0.306], ["C", "2i", 0.1569, 0.5772, 0.7784], ["C", "2i", 0.3296, 0.3406, 0.1081], ["C", "2i", 0.3808, 0.7344, 0.4016], ["C", "2i", 0.4974, 0.8786, 0.1536], ["P", "2i", 0.2798, 0.1303, 0.398], ["O", "2i", 0.2367, 0.0407, 0.5168], ["O", "2i", 0.4757, 0.8974, 0.6585], ["Cl", "2i", 0.1873, 0.3741, 0.4082]], "relaxed_in": "r²SCAN+rVV10", "starting_structure": "a measured one from the Crystallography Open Database"}, "ground_state": {"method": "r²SCAN+rVV10", "program": "dft", "energy_above_hull_meV_per_atom": 116, "magnetic_order": "none"}, "notes_on_the_results": {"notes": ["Every transition is moved up by 0.94 eV, which makes the least direct gap 7.14 eV, as in HSE06. That is also its band gap, to within 0.02 eV.", "The transition across r²SCAN+rVV10's least direct gap, at Γ, is weak: its Kane energy 2|p|²/m is 0.98 eV, as a mean over polarisations. The first transition at that point whose mean Kane energy is 1 eV or more lies 0.07 eV higher.", "Some polarisation reaches 1 per μm at 7.16 eV, and at 7.42 eV all of them do, a spread of 0.26 eV. The first polarisation lies at 14° from b and the last at 51° from b, 59° apart.", "Up to 14 eV, the mean ε₂, smoothed by 0.1 eV, has peaks of 1.1 at 7.6 eV, 3.8 at 12.1 eV and 3.8 at 13.0 eV.", "The remaining notes are on the crystal's structure and ground state.", "Its volume ends 6% smaller than in the measured structure from which it began. The calculation leaves out thermal and zero-point expansion."]}, "run_times": {"this_property": ["HSE06 single point with band energies (66 atoms, 12 k-points, bands at 7 k-points): 28 s on 32 vCPUs (AMD EPYC).", "r²SCAN+rVV10 single point with independent-particle optics (66 atoms, 32 k-points, 247 bands, k·p interpolation between the k-points): 61 s on 16 vCPUs (AMD EPYC).", "r²SCAN+rVV10 single point with independent-particle optics (66 atoms, 32 k-points, 1 k-point for the optics, 114 empty bands): 39 s on 16 vCPUs (AMD EPYC).", "Together these used 42 vCPU-minutes."]}}